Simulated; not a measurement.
{"formula": "Ba2ZrSe4", "space_group": "I4/mmm", "property": "infrared spectrum", "method": {"name": "r²SCAN+rVV10, from the harmonic vibrations at Γ and the Born charges, with the response to a field in r²SCAN", "program": "dft", "known_error": "In our tests of r²SCAN on 200 measured infrared and Raman lines of 41 crystals, half of the frequencies were within 1.6% and nine in ten within 7%, soft ones worst, but no intensity was compared with a measurement."}, "notes": ["By symmetry, the optical modes are 2A1g + 2Eg, seen in Raman spectra alone; 3A2u + 4Eu, seen in infrared spectra alone; and B2u, seen in neither.", "Only a few kinds of bond are examined in naming a mode's motion, so it may also stretch others.", "The lines are at their harmonic, transverse frequencies. Stability away from Γ wasn't calculated. Intensities are areas, averaged over directions and for a mole of the formula as it's written. A relative one has the largest as 100, and is null where symmetry forbids the line. Brackets give the direction of the field that is absorbed. Only the main shares of the kinetic energy are given."], "caution": "The crystal's structure or ground state is in some doubt; see the notes after the results.", "values": {"infrared_active_lines": 7, "strongest_line_cm-1": 249, "its_intensity_km_per_mol": 1746, "total_intensity_km_per_mol": 4145, "highest_polar_longitudinal_frequency_cm-1": 307, "lines": [{"frequency_cm-1": 31, "symmetry": "Eu (⊥ c)", "relative_intensity": 11, "raman_active": false, "kinetic_energy": "Se 73%, Ba 26%"}, {"frequency_cm-1": 50, "symmetry": "Eg", "relative_intensity": null, "raman_active": true, "kinetic_energy": "Ba 98%"}, {"frequency_cm-1": 63, "symmetry": "Eu (⊥ c)", "relative_intensity": 39, "raman_active": false, "kinetic_energy": "Zr 63%, Se 32%"}, {"frequency_cm-1": 77, "symmetry": "Eg", "relative_intensity": null, "raman_active": true, "kinetic_energy": "Se 98%"}, {"frequency_cm-1": 78, "symmetry": "Eu (⊥ c)", "relative_intensity": 33, "raman_active": false, "kinetic_energy": "Se 71%, Ba 29%"}, {"frequency_cm-1": 84, "symmetry": "B2u", "relative_intensity": null, "raman_active": false, "kinetic_energy": "Se 100%"}, {"frequency_cm-1": 101, "symmetry": "A2u (∥ c)", "relative_intensity": 16, "raman_active": false, "kinetic_energy": "Se 56%, Ba 44%"}, {"frequency_cm-1": 106, "symmetry": "A1g", "relative_intensity": null, "raman_active": true, "kinetic_energy": "Ba 100%"}, {"frequency_cm-1": 119, "symmetry": "A2u (∥ c)", "relative_intensity": 3, "raman_active": false, "kinetic_energy": "Zr 64%, Se 21%"}, {"frequency_cm-1": 174, "symmetry": "A2u (∥ c)", "relative_intensity": 36, "raman_active": false, "kinetic_energy": "Se 76%, Zr 22%", "motion": "stretches Zr–Se"}, {"frequency_cm-1": 190, "symmetry": "A1g", "relative_intensity": null, "raman_active": true, "kinetic_energy": "Se 100%", "motion": "stretches Zr–Se"}, {"frequency_cm-1": 249, "symmetry": "Eu (⊥ c)", "relative_intensity": 100, "raman_active": false, "kinetic_energy": "Se 78%, Zr 22%", "motion": "stretches Zr–Se"}]}, "structure": {"cell": {"a": 5.169, "c": 16.373}, "sites": [["Ba", "4e", 0, 0, 0.359], ["Zr", "2a", 0, 0, 0], ["Se", "4c", 0, 0.5, 0], ["Se", "4e", 0, 0, 0.1652]], "relaxed_in": "r²SCAN+rVV10", "starting_structure": "a calculated one, made by putting other elements into a structure from the Materials Project or the Crystallography Open Database and relaxing it with the learned potential PET-OMat"}, "ground_state": {"method": "r²SCAN+rVV10", "program": "dft", "energy_above_hull_meV_per_atom": 47, "magnetic_order": "none"}, "notes_on_the_results": {"notes": ["The Born charges, as means over directions and each element's atoms, are 2.74 for Ba, 7.48 for Zr and −3.24 for Se. A line's dipole needn't follow from the mean Born charges, since their principal values run from 5.45 to 8.49 for Zr and from −6.47 to −1.52 for Se.", "The remaining notes are on the crystal's structure and ground state.", "At its size, the gap in r²SCAN+rVV10 is typically 20 to 40% too narrow, by our tests, and can be under half the real one."]}, "run_times": {"this_property": ["r²SCAN+rVV10 finite-difference Γ-point phonons with their ground state (7 atoms, 200 k-points): 6 s on one H100 GPU.", "r²SCAN+rVV10 finite-difference Γ-point phonons with their ground state (7 atoms, 800 k-points): 2.0 min on 16 vCPUs (AMD EPYC).", "r²SCAN DFPT permittivity and Born charges with their ground state (7 atoms, 200 k-points, 600-point k-mesh for the density and further k-points of its own for the field's response): 60 s on 16 vCPUs (AMD EPYC).", "Together these used 49 vCPU-minutes and 6 s of an H100."]}}